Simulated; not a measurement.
{"formula": "Ca2La", "space_group": "C2/m", "property": "magnetic ground state among collinear orders", "method": {"name": "r²SCAN", "program": "dft", "known_error": "On metals with no moment on V to Ni or in an f shell in our tests, it told rightly whether a magnet has a net moment or is an antiferromagnet in 4 of 7, gave moments to 7 of 18 that have no magnetic order, and made weak magnets' moments several times too large. Its competing phases and elements may have used any of our builds. Put on one zero, their energies agreed within 0.13 meV per atom in nine of ten, but about one magnetic run in fifty ended in another state."}, "notes": ["The moments are spins alone, and a site's is that within a sphere whose radius is about 0.4 of its atom's shortest bond.", "A label such as Ca1 counts that element's sites, in the structure's order.", "r²SCAN can give a metal moments that are too large, or that the real one lacks, and can choose the wrong order."], "caution": "Some of these results are doubtful; see the notes after them.", "values": {"magnetic_order": "antiferromagnetic", "kind_of_order_is_decided_in_this_method": false, "net_moment_μB_per_formula_unit": 0.0, "site_moments_μB": {"Ca1": [0.11, -0.11], "Ca2": [0.08, -0.08], "La": [0.29, -0.29]}}, "structure": {"cell": {"a": 14.507, "b": 3.809, "c": 9.233, "beta": 103.41}, "sites": [["Ca", "4i", 0.0297, 0, 0.31], ["Ca", "4i", 0.3597, 0, 0.9769], ["La", "4i", 0.3007, 0, 0.3688]], "relaxed_in": "r²SCAN", "starting_structure": "a calculated one from the Alexandria database"}, "ground_state": {"method": "r²SCAN", "program": "dft", "energy_above_hull_meV_per_atom": 26}, "notes_on_the_results": {"notes": ["By their coarse meshes of k-points, the list's energies can be several meV off.", "Another structure of this formula, one from Alexandria in space group Cmcm, lies 10 meV per atom below the crystal.", "The magnetic order is undecided, since the lowest states are too close to rank with confidence. One of them has a net moment of 0.9 μB per formula unit, and the values are for another. Spins are parallel out to 3.81 Å, and opposed in all of the La–La pairs at 5.73 Å and in none at 6.51 Å.", "This is the lowest state found from 11 collinear starts. The list's distances and energies, per La, are from rougher runs with fewer k-points, on the structure relaxed from parallel spins. With the two compared states relaxed and with the full k-points, this state lies 1.0 meV per La below parallel spins. The list leaves out further states, from +45 up."]}}